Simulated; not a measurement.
{"formula": "BaYAgS3", "space_group": "Cmcm", "property": "relaxed structure and formation energy", "method": {"name": "r²SCAN", "program": "dft", "known_error": "On compounds other than oxides and halides in our tests, it missed measured formation enthalpies by 0.06 eV per atom and volumes by 1.6% on average. Its competing phases and elements may have used any of our builds. Put on one zero, their energies agreed within 0.13 meV per atom in nine of ten, but about one magnetic run in fifty ended in another state."}, "notes": ["A learned potential took the relaxation's first steps, and DFT finished it. No distortion of lower symmetry was looked for, except any that an order of spins or orbitals brings, so the crystal may be unstable against one.", "The hull is built from a list of measured and predicted phases of these elements, in the same method. Most of those were relaxed by a learned potential and then loosely by DFT, which in a few left the potential's cell as it was.", "In our tests the cohesive energies of 22 transition metals missed by 0.4 eV per atom on average, and a compound carries its elements' errors in proportion.", "A label such as S1 counts that element's sites, in the structure's order.", "r²SCAN puts Cu's and Ag's filled d levels too high, so such a compound's gap is typically 0.6 to 1.1 eV too narrow, and can close."], "values": {"formation_energy_eV_per_atom": -1.905, "energy_above_hull_meV_per_atom": 0, "cohesive_energy_eV_per_atom": 4.89, "band_gap_eV": 1.99, "gap_is_direct": false, "least_direct_gap_eV": 2.24, "density_g_per_cm3": 4.87, "volume_Å3_per_atom": 24.45, "magnetic_order": "none", "dimensions_of_bonding": 3, "is_polar": false, "nearest_neighbours_Å": {"Ag–S": 2.5, "Y–S": 2.79, "Ba–S": 3.12}, "neighbours": {"Ag": "4 S (2 at 2.50 and 2 at 2.54 Å) and 4 Y at 3.34 Å [AgS₄ tetrahedron]", "Ba": "8 S (2 at 3.12, 4 at 3.36 and 2 at 3.47 Å)", "Y": "6 S (2 at 2.79 and 4 at 2.81 Å) and 4 Ag at 3.34 Å [YS₆ octahedron, angles 85 to 95°]", "S1": "2 Ag at 2.54 Å, 2 Y at 2.79 Å and 2 Ba at 3.12 Å", "S2": "1 Ag at 2.50 Å, 2 Y at 2.81 Å and 3 Ba (2 at 3.36 and 1 at 3.47 Å)"}, "shortest_distances_of_other_pairs_Å": {"Ag–Ba": 3.68}, "lowest_mixture_of_other_formulas": [{"formula": "BaY2S4", "space_group": "Pnma", "share_of_atoms": 0.467, "formation_energy_eV_per_atom": -2.488, "structure_is_from": "the Materials Project"}, {"formula": "Ba2YAg5S6", "space_group": "C2/m", "share_of_atoms": 0.467, "formation_energy_eV_per_atom": -1.242, "structure_is_from": "the Materials Project"}, {"formula": "BaS", "space_group": "Fm-3m", "share_of_atoms": 0.067, "formation_energy_eV_per_atom": -2.428, "structure_is_from": "the Materials Project"}], "energy_above_that_mixture_meV_per_atom": -3}, "structure": {"cell": {"a": 4.131, "b": 13.728, "c": 10.35}, "sites": [["Ag", "4c", 0, 0.4682, 0.25], ["Ba", "4c", 0, 0.7462, 0.25], ["Y", "4a", 0, 0, 0], ["S", "4c", 0, 0.076, 0.25], ["S", "8f", 0, 0.3666, 0.05]], "relaxed_in": "r²SCAN", "before_relaxation": {"source": "a calculated one from the Alexandria database", "space_group": "Cmcm", "cell": {"a": 4.145, "b": 13.822, "c": 10.393}, "sites": [["Ag", "4c", 0, 0.469, 0.25], ["Ba", "4c", 0, 0.7471, 0.25], ["Y", "4a", 0, 0, 0], ["S", "4c", 0, 0.077, 0.25], ["S", "8f", 0, 0.3668, 0.0502]]}}, "notes_on_the_results": {"notes": ["Through its 4 S, Ag shares edges with 3 Ba and 4 Y, and corners with 2 Ag (Ag–S–Ag 109°) and 4 Ba. Through its 8 S, Ba shares faces with 2 Ba, edges with 3 Ag, 4 Ba and 6 Y, and corners with 4 Ag and 4 Y. Through its 6 S, Y shares edges with 4 Ag, 6 Ba and 2 Y, and corners with 4 Ba and 2 Y (Y–S–Y 136°).", "The formation energy is relative to fcc Ag, bcc Ba, hcp Y (ferromagnetic in r²SCAN, unlike the real metal; the moments lower that metal by about 40 meV per Y atom) and orthorhombic S₈.", "Another structure of this formula, one built by analogy with a form of BaTbAgS₃, in space group C2/m, lies 12 meV per atom above the crystal.", "The relaxed crystal is itself among the listed phases, one from OQMD.", "No moments survive from a start with parallel spins.", "The band gap is indirect, from Γ to the zone-boundary point k = (0, 1, 0). The least direct gap lies at the zone-boundary point k = (0, 1, 0). Here k is in the reciprocal axes of the conventional cell."]}, "run_times": {"relaxation_and_ground_state": ["The learned potential PET-MAD, first guess at the structure, which DFT may not use (12 atoms): 16 s on 4 vCPUs (AMD EPYC).", "r²SCAN single point, 2 runs (12 atoms): 13 s (48 k-points, spin-polarised) and 13 s (144 k-points) on 4 vCPUs (AMD EPYC).", "r²SCAN relaxation (12 atoms, 48 k-points, 4 steps): 17 s on 4 vCPUs (AMD EPYC).", "r²SCAN single point with band energies, 2 runs (12 atoms, 48 k-points): 8 s (bands at 8 k-points) and 21 s (bands at 52 k-points) on 4 vCPUs (AMD EPYC).", "Together these used 5.9 vCPU-minutes."]}}